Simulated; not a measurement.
{"formula": "Pd2ZrGa", "space_group": "Fm-3m", "property": "the formation energy and the cohesive energy", "method": {"name": "the RPA on formation and cohesion, starting from the crystal as relaxed in r²SCAN", "program": "VASP 6.6.1", "as_run": ["VASP calculated the energy by the RPA, with exact exchange, on r²SCAN's orbitals, for the structure that r²SCAN relaxed, and moved no atom."], "by_quantity": ["formation energy: RPA; from hcp Zr", "cohesive energy: RPA"], "in_general": "Exact exchange plus correlation in the random-phase approximation (RPA), on r²SCAN's orbitals, for the relaxed crystal, its elements and most free atoms, without vibrations. It takes metals and magnets. In our tests it missed 41 measured formation enthalpies by 0.05 eV per atom on average, and r²SCAN by 0.07. Twelve light insulators' cohesive energies were 0.1 to 0.4 eV per atom below the measurements in Goldzak et al. (2022). VASP gives the exchange and correlation energies. In a second check, our DFT code repeats them for the crystal and most elements, but no free atom. Our own scripts combine and extrapolate runs with several cutoffs, k-meshes, boxes and frozen cores.", "caveats": ["The error is judged from the changes with the k-mesh and from tests against a second program. The cohesive energy's error also has an allowance for the free atoms, which is largest, and partly a guess, for an open d shell. Both errors leave out the RPA's own error.", "The RPA's orbitals, r²SCAN's and not PBEsol's, were chosen here partly because they matched measured energies and volumes slightly better, in tests that may have included this crystal."]}, "notes": ["VASP calculated the energy by the RPA, with exact exchange, on r²SCAN's orbitals, for the structure that r²SCAN relaxed, and moved no atom.", "The exact exchange has a correction for the frozen outer core of Ga, from separate runs with and without those shells in the valence.", "The error is judged from the changes with the k-mesh and from tests against a second program. The cohesive energy's error also has an allowance for the free atoms, which is largest, and partly a guess, for an open d shell. Both errors leave out the RPA's own error. Between two forms of one formula the elements cancel, which usually leaves an error of 0.01 to 0.025 eV per atom. The calculations went as far as 125 k-points for Pd₂ZrGa, with reduced cutoffs on the finest mesh."], "values": {"formation_energy_by_the_RPA_in_eV_per_atom": "-0.77 (from hcp Zr)", "cohesive_energy_by_the_RPA_in_eV_per_atom": 4.73}, "structure": {"cell": {"a": 6.411}, "sites": [["Pd", "8c", 0.25, 0.25, 0.25], ["Zr", "4a", 0, 0, 0], ["Ga", "4b", 0.5, 0.5, 0.5]], "relaxed_in": "r²SCAN", "starting_structure": "a calculated one from the Materials Cloud three-dimensional crystals database, as copied in the data set Massive Atomic Diversity"}, "notes_on_the_results": {"notes": ["Formation energy by the RPA: −0.77 ± 0.03 eV per atom, from fcc Pd (space group Fm-3m), hcp Zr (space group P6_3/mmc) and α-Ga (space group Cmce), whose energies were found beforehand. Solid Pd, Zr and Ga are as r²SCAN+rVV10 relaxed them.", "r²SCAN itself gives a formation energy of −0.747 eV per atom, from ω-Zr (space group P6/mmm, lower in r²SCAN than its usual form). From the RPA's forms of the elements, without the false moments that it gives metallic Pd, it would give about −0.75.", "Cohesive energy by the RPA: 4.73 ± 0.10 eV per atom, from free atoms, without zero-point motion. For comparison, it gives 3.57 for fcc Pd, 5.9 ± 0.3 for hcp Zr and 2.72 for α-Ga, in eV per atom.", "r²SCAN itself gives a cohesive energy of 4.93 eV per atom. On the same structure as the RPA, exact exchange alone gives 1.3 eV per atom."], "on_the_method": {"uncertainty_of_the_calculation": {"formation energy": "0.03 eV per atom", "cohesive energy": "0.1 eV per atom"}}}, "run_times": {"this_calculation": ["Choice of k-meshes: 1 s on 4 vCPUs (Intel Xeon).", "VASP, r²SCAN ground state (4 atoms, 18×18×18 k-mesh): 2.6 min on 16 vCPUs (Intel Xeon).", "VASP, RPA@r²SCAN total energy with its ground state (4 atoms, 3×3×3 k-mesh, 540 eV cutoff, all bands, 360 eV response cutoff): 13 min on 32 vCPUs (AMD EPYC).", "VASP, EXX@r²SCAN energy with its ground state, 2 runs (4 atoms, 3×3×3 k-mesh): 33 to 60 s each on 16 vCPUs.", "VASP, RPA@r²SCAN total energy at reduced cutoffs with its ground state, 2 runs (4 atoms, 400 eV cutoff, bands to 216 eV, 147 eV response cutoff): 97 s (3×3×3 k-mesh) and 5.5 min (4×4×4 k-mesh) on 16 vCPUs (AMD EPYC).", "VASP, RPA@r²SCAN total energy at reduced cutoffs with its ground state (4 atoms, 5×5×5 k-mesh, 400 eV cutoff, bands to 216 eV, 147 eV response cutoff): 7.7 min on 32 vCPUs (Intel Xeon).", "Together these used 14 vCPU-hours."]}}